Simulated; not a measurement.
{"formula": "BaSrSi4O4N4", "space_group": "P1", "property": "spontaneous polarisation and its reversal", "method": {"name": "r²SCAN, by the Berry phase along a path from a relaxed non-polar structure, at 0 K", "program": "The DFT code, with our own scripts for that structure, the path, the branch and the barrier", "known_error": "No measurement tests this route's polarisation, but those of 22 ferroelectric phases were typically 28% from the measured ones in our tests."}, "notes": ["The polarisation by this route is the change from the reference, a non-polar structure halfway to the reversed crystal, on the one branch that the Berry phase follows over 7 points of a path from there to the crystal, which are interpolated and not relaxed. It is the charge that this route carries, and one that moves other atoms, or turns whole molecules, can give another size or the opposite sign.", "The components add as vectors along the cell's oblique axes, and so aren't projections.", "The reference was relaxed with its symmetry held, and is given with its own axes, origin and order of sites.", "The shifts of the crystal's sites run from the reference to the crystal, and are measured from the mean of the O atoms.", "The ideal field comes from the path's steepest slope of the energy against the polarisation, with the whole crystal turning over at once. Real crystals switch at far lower fields, by moving the walls between domains, if they don't break down first.", "Of six far references that were found, DFT was given only the two that a learned potential, PET-OMat, chose after relaxing each itself. No value here is the potential's.", "References were sought only in the crystal's primitive cell. An antipolar order that needs a larger cell wasn't tried, and could lie far lower, even below the crystal.", "Beside a near reference, a far one is taken for the top of the polar well only where a firm path with a low barrier leads to it.", "The remaining notes are on the crystal's structure and ground state.", "The gap in r²SCAN is typically 20 to 30% too narrow, by our tests."], "caution": "Some of these results are doubtful; see the notes after them.", "values": {"spontaneous_polarisation_μC_per_cm2": null, "switching_barrier_upper_bound_meV_per_atom": 383, "polar_well_depth_upper_bound_meV_per_atom": 82.1, "ideal_switching_field_upper_bound_MV_per_cm": 207, "polarisation_by_this_route_μC_per_cm2": 77.6, "its_components_along_the_axes_μC_per_cm2": {"a": -0.1, "b": -59.1, "c": 59.0}, "quanta_between_branches_μC_per_cm2": {"a": 31.2, "b": 31.1, "c": 31.1}, "shifts_along_the_polarisation_Å": {"Ba1": 0.0, "Ba2": -0.11, "Sr1": -0.27, "Sr2": 0.14, "Si1": -0.26, "Si2": -0.29, "Si3": -0.21, "Si4": -0.21, "Si5": 0.63, "Si6": 0.65, "Si7": 0.78, "Si8": 0.74, "O1": -0.3, "O2": -0.4, "O3": -0.15, "O4": -0.17, "O5": 0.02, "O6": 0.06, "O7": 0.42, "O8": 0.54, "N1": -0.09, "N2": -0.1, "N3": -0.11, "N4": -0.1, "N5": -0.87, "N6": -0.86, "N7": -0.84, "N8": -0.86}, "reference_band_gap_eV": 4.13, "reference_energy_above_the_crystal_meV_per_atom": 82.1, "reference_structure": {"space_group": "P-1", "cell": {"a": 7.298, "b": 7.43, "c": 7.569, "alpha": 87.25, "beta": 81.48, "gamma": 83.7}, "sites": [["Ba", "2i", 0.0779, 0.4866, 0.2386], ["Sr", "2i", 0.0841, 0.9415, 0.741], ["Si", "2i", 0.3827, 0.1357, 0.9911], ["Si", "2i", 0.3877, 0.6386, 0.5008], ["Si", "2i", 0.3943, 0.0396, 0.3827], ["Si", "2i", 0.4045, 0.5441, 0.8793], ["O", "2i", 0.1658, 0.1431, 0.9691], ["O", "2i", 0.167, 0.6499, 0.5001], ["O", "2i", 0.1828, 0.1306, 0.4158], ["O", "2i", 0.1979, 0.6471, 0.9029], ["N", "2i", 0.4311, 0.3539, 0.0224], ["N", "2i", 0.4386, 0.8534, 0.5271], ["N", "2i", 0.459, 0.9921, 0.1628], ["N", "2i", 0.4767, 0.4927, 0.6632]]}}, "structure": {"cell": {"a": 7.294, "b": 7.283, "c": 7.281, "alpha": 82.16, "beta": 80.98, "gamma": 81.03}, "sites": [["Ba", "1a", 0, 0, 0], ["Ba", "1a", 0.1111, 0.9918, 0.474], ["Sr", "1a", 0.1237, 0.47, 0.9653], ["Sr", "1a", 0.9845, 0.5264, 0.5078], ["Si", "1a", 0.4462, 0.6519, 0.2044], ["Si", "1a", 0.4553, 0.1535, 0.7071], ["Si", "1a", 0.4552, 0.5555, 0.606], ["Si", "1a", 0.4639, 0.0611, 0.1043], ["Si", "1a", 0.6446, 0.878, 0.4262], ["Si", "1a", 0.656, 0.3803, 0.9258], ["Si", "1a", 0.6578, 0.7761, 0.8298], ["Si", "1a", 0.661, 0.2815, 0.3327], ["O", "1a", 0.2266, 0.668, 0.1828], ["O", "1a", 0.2336, 0.1782, 0.6967], ["O", "1a", 0.2369, 0.6387, 0.6439], ["O", "1a", 0.2502, 0.1606, 0.1336], ["O", "1a", 0.8608, 0.8371, 0.3371], ["O", "1a", 0.8718, 0.3526, 0.8314], ["O", "1a", 0.8796, 0.3053, 0.3195], ["O", "1a", 0.8802, 0.7854, 0.7993], ["N", "1a", 0.493, 0.8643, 0.2671], ["N", "1a", 0.5046, 0.3628, 0.768], ["N", "1a", 0.5114, 0.4837, 0.384], ["N", "1a", 0.5216, 0.9839, 0.8848], ["N", "1a", 0.5946, 0.1, 0.4995], ["N", "1a", 0.5939, 0.5999, 1.0015], ["N", "1a", 0.601, 0.7184, 0.6216], ["N", "1a", 0.6201, 0.2155, 0.1205]], "relaxed_in": "r²SCAN", "starting_structure": "a calculated one from the Alexandria database"}, "ground_state": {"method": "r²SCAN", "program": "dft", "energy_above_hull_meV_per_atom": 2, "magnetic_order": "none"}, "notes_on_the_results": {"notes": ["The polarisation is given as this route's and not as the crystal's, since a path with a barrier of over 300 meV per atom doesn't show that a field could reverse the crystal.", "The path has a hump, 42% of the way from the crystal to the reference. It may be far smaller or absent on a better path, and another route could be easier. Without the hump, the barrier would be the reference's own height.", "The path has a gap at every point that was calculated.", "Another reference, in space group P-1, lies 93.3 meV per atom above the crystal. Its unrelaxed path's barrier is 491 meV per atom. By that route the polarisation would be 45.1 μC/cm² along [0 1 −1], since other atoms end in other places, and so more or less charge is carried across the crystal.", "The search went on to far references, which take a large shear, or a shift of over 1.2 Å for some atom or 0.56 Å as a root mean square. Their paths' values are printed only for comparison, since a real crystal may well not switch by so long a route.", "A far one, in space group P-1, lies 42.7 meV per atom above the crystal. Its unrelaxed path's barrier is 698 meV per atom, and it carries 47.1 μC/cm².", "A far one, in space group P-1, lies 476 meV per atom above the crystal. Its unrelaxed path's barrier is 839 meV per atom, and it carries 81.1 μC/cm²."]}, "run_times": {"this_property": ["r²SCAN relaxation, 10 runs (28 atoms): from 9 s (36 k-points, 2 steps) to 38 s (36 k-points, 13 steps) on 16 vCPUs (AMD EPYC), summing to 3.5 min.", "r²SCAN single point, 5 runs (28 atoms): from 18 s to 21 s (both of those: 120 k-points) on 16 vCPUs (AMD EPYC), summing to 97 s.", "r²SCAN single point with band energies, 9 runs (28 atoms): from 9 s (36 k-points, bands at 15 k-points) to 28 s (36 k-points, bands at 111 k-points) on 16 vCPUs (AMD EPYC), summing to 2.6 min.", "r²SCAN single point with Berry-phase polarisation, 33 runs (28 atoms, 4×4×4 k-mesh): 45 to 90 s each on 16 vCPUs (AMD EPYC), summing to 36 min.", "The learned potential PET-OMat, screening of polarisation-switching paths (28 atoms, 6 paths): 67 s on 4 vCPUs (AMD EPYC).", "Together these used 12 vCPU-hours."]}}